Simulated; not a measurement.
{"formula": "SnTaS2", "space_group": "P-6m2", "property": "orbital make-up of the electronic states", "method": {"name": "r²SCAN, with Löwdin's projections of the states", "program": "our DFT code", "known_error": "In our tests on 61 crystals, our DFT code and VASP agreed within 0.05 eV on a centre and 1 point on a share nine times in ten, but another choice of orbitals often changes a share by 10 to 60% of itself, and typically moves a centre by 0.1 eV, or by 0.3 for an early metal's d and 0.7 for a metal's p."}, "notes": ["Our DFT code projects the states on free atoms' orbitals, made orthogonal by Löwdin's method, and our own script averages over energy, so counts and shares are approximate.", "A shell's centre is the mean energy of the middle 80% of its filled states, over all its element's atoms, and its marks are the means around their 10% and 90% points. Its count includes its share of the bonds, so a formally empty shell has one too.", "Energies are from the Fermi level, and states are counted down to −17 eV. A shell may have gaps between its marks, so its centre is a mean and needn't be a level. Weight in a distant band can pull a mark far out, and the centre too.", "Densities of states are of both spins, and are converged to about 5%, except beside narrow peaks and in dips. Those at the Fermi level are averaged over about 0.1 eV, so beside a steep edge they take in its tail.", "The rest of the states lies in shells that aren't named, such as most elements' outer s, or in no orbital, as between the atoms. Most metals' empty p shells aren't projected on, so their neighbours' counts and shares take in part of that weight.", "These states are calculated without spin–orbit coupling, which would split Sn 5p and Ta 5d."], "structure": {"cell": {"a": 3.327, "c": 8.765}, "sites": [["Sn", "1a", 0, 0, 0], ["Ta", "1d", "1/3", "2/3", 0.5], ["S", "2g", 0, 0, 0.3229]], "relaxed_in": "r²SCAN", "starting_structure": "a calculated one from the Alexandria database"}, "values": {"filled_shells": {"Sn 5s": {"electrons_per_atom": 1.7, "centre_eV": -6.6, "lower_mark_eV": -9.5, "upper_mark_eV": -1.6}, "Sn 5p": {"electrons_per_atom": 2.1, "centre_eV": -3.66, "lower_mark_eV": null, "upper_mark_eV": -0.7}, "Ta 5d": {"electrons_per_atom": 4.0, "centre_eV": null, "lower_mark_eV": null, "upper_mark_eV": -0.5}, "S 3p": {"electrons_per_atom": 4.5, "centre_eV": -4.19, "lower_mark_eV": -6.4, "upper_mark_eV": -2.3}}, "states_at_the_fermi_level_per_eV_per_atom": 0.26, "mean_states_per_eV_per_atom_in_ranges_from_the_fermi_level": {"−1.5 to 0 eV": 0.39, "−0.3 to 0 eV": 0.36, "0 to 0.3 eV": 0.24, "0 to 1.5 eV": 0.21}, "shares_at_the_fermi_level_percent": {"Ta 5d": 48, "Sn 5p": 23, "S 3p": 15, "Sn 5s": 10, "the rest": 5}, "states_at_the_fermi_level_per_eV_per_atom_of_its_element": {"Sn 5s": 0.1, "Sn 5p": 0.24, "Ta 5d": 0.51, "S 3p": 0.077}}, "ground_state": {"method": "r²SCAN", "program": "our DFT code", "energy_above_hull_meV_per_atom": 4, "magnetic_order": "none"}, "notes_on_the_results": {"notes": ["Part of Ta 5d lies far down, among the s bands, which pull its lower mark down to −9.9 eV, and can pull its centre too, which comes out at −3.35 eV, so neither is given as a value.", "Part of Sn 5p lies far down, among the s bands, which pull its lower mark down to −9.3 eV, so that isn't given as a value.", "Within 1.5 eV of the Fermi level the density of states, per eV and atom and averaged over about 0.1 eV, is highest (0.67) at −0.75 eV. It stays above half of that from −1.03 to −0.12 eV. Within 1.5 eV of the Fermi level it is lowest (0.12) at +0.65 eV."]}, "run_times": {"this_property": ["Our DFT code, r²SCAN single point with density of states (4 atoms, 576 k-points, 4,232-point k-mesh for the density of states): 26 s on 4 vCPUs (AMD EPYC)."]}}